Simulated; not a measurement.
{"formula": "Mg2Pd5Pt", "space_group": "Pbam", "property": "optical response and colour of a metal", "method": {"name": "r²SCAN", "program": "dft", "known_error": "In our tests on 21 metals, its reflectance near 633 nm missed the measured one by 4 percentage points in the median, but by 19 to 28 in copper, TiN and AuAl₂, and in an earlier test by 38 in VN."}, "notes": ["The spectrum is that of independent particles, without local fields or spin–orbit coupling. The free electrons' damping isn't calculated, but taken as 0.1 eV. The transitions between bands are smeared by 0.1 eV, and their lifetimes, which would smooth peaks and dips, are left out.", "A reflectance is a flat surface's at normal incidence, and the colour is that of its mirror reflection in daylight. They and ε are means over polarisations. The film is free-standing and has that mean ε, and the sunlight is AM1.5G. The sphere is far smaller than the wavelength, and a value for a range is a mean over photon energy.", "The lowest plasmon is taken as the first energy at which ε₁ rises through zero with an ε₂ under 2, or under 5 if that zero is sharp."], "structure": {"cell": {"a": 5.544, "b": 11.089, "c": 3.953}, "sites": [["Mg", "4g", 0.2437, 0.1251, 0], ["Pd", "2b", 0, 0, 0.5], ["Pd", "4g", 0.2428, 0.3755, 0], ["Pd", "4h", 0.0102, 0.7496, 0.5], ["Pt", "2d", 0, 0.5, 0.5]], "relaxed_in": "r²SCAN", "starting_structure": "a calculated one from the Alexandria database"}, "values": {"unscreened_plasma_energy_of_free_electrons_eV": 5.07, "least_unscreened_plasma_energy_over_polarisations_eV": 4.8, "polarisation_of_plasmon_and_onset": "none, as they are those of the mean ε", "lowest_plasmon_eV": null, "interband_onset_eV": null, "reflectance_percent": {"450 nm": 59, "550 nm": 60, "633 nm": 59, "650 nm": 60}, "permittivity_at_633_nm": {"ε1": -6.2, "ε2": 17}, "interband_ε2": {"0.5 eV": 71, "0.75 eV": 45, "1 eV": 30, "1.25 eV": 24, "1.5 eV": 19, "2 eV": 16, "3 eV": 12, "5 eV": 5.0}, "plasmonic_quality_−ε1/ε2_at_633_nm": 0.38, "colour_CIELAB": {"L*": 81, "a*": -1, "b*": 0, "C*": 1}, "sunlight_absorbed_by_an_opaque_piece_percent": 31, "daylight_through_a_10_nm_film_percent": 25, "width_of_hyperbolic_range_eV": 0.0, "absorption_of_a_small_sphere_in_water_um2_per_um3": {"400 to 700 nm": 17, "700 to 1350 nm": 4.7}, "mean_interband_ε2_from_800_to_2500_nm": 35}, "ground_state": {"method": "r²SCAN", "program": "dft", "energy_above_hull_meV_per_atom": 6, "magnetic_order": "none"}, "notes_on_the_results": {"notes": ["The free electrons' plasma energy is 5.07 eV (5.2 along a, 5.2 along b and 4.8 along c). The mean ε₁ first rises through zero at 7.27 eV, but with an ε₂ of 2.6 that is too damped to count as a plasmon. With such a loss a zero counts only if its width is under a fifth of its energy, and this one's width is more than that energy. The mean ε has no plasmon up to 24 eV.", "The mean ε₂ of the transitions between bands is already over 1 at 0.3 eV, the lowest energy that is looked at, so no onset is given.", "At 633 nm, depending on the polarisation, it reflects 60% along a, 60% along b and 57% along c, a contrast of 3 points.", "The absorption of a small sphere of it in water has no strong, clear peak between 0.5 and 5 eV, but rises to 103 μm² per μm³ by 5 eV. The sphere's plasmon needs ε₁ near −3.5 and a small ε₂.", "From 7.23 eV to 7.29 eV, ε₁ is negative for one polarisation and positive for another. But to count as hyperbolic it has to be larger in size than ε₂ in both, and no such range is 0.05 eV wide. Within that stretch it comes nearest at 7.26 eV, where ε is −0.02 + 2.6i along a, −0.02 + 2.6i along b and 0.02 + 2.7i along c."]}, "run_times": {"this_property": ["r²SCAN single point with independent-particle optics (16 atoms, 240 k-points, 120-point k-mesh for the optics, 264 bands, k·p interpolation between the k-points): 5.2 min on 4 vCPUs (AMD EPYC)."]}}